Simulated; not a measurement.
{"material": "amorphous SiO₂/largely crystalline HfO₂ with an oxide layer of 75% B and 25% In", "family": "dipole layers between amorphous silica and largely crystalline hafnia", "design": {"dopant": "B", "codopant": "In", "share": 25}, "added_cations_1e14_per_cm2": {"B": 5.44, "In": 1.81}, "method": "Learned potentials made this structure. NEP89 quenched the two films, and PET-MAD relaxed them, and then, with every mass set to 25 u, melted the middle of the stack at 5000 K, held it at 3200 K for 4.5 ps, cooled it to 1400 K in 9 ps and then to 100 K, and relaxed it. r²SCAN at 500 eV (PAW, Γ point, dipole correction) then relaxed it for up to 12 steps, towards 0.12 eV/Å. Atoms tagged 0 stayed where the potentials put them, and those tagged 2 moved as one body. The undoped stacks' and crystalline oxides' values were calculated beforehand in the DFT code, with the same PAW files. A threshold shift is the vacuum step of a blank, which is the same stack with a layer of HfO₂, less this stack's.", "check_against_measurements": "This method missed its check: for six elements, differences between mean shifts were 0.32 V off, where 0.25 was allowed and predicting no change gives 0.44. That supports a large change's direction, and not its size. The other quantities are unchecked. No measured shift was compared for B. No measured shift was compared for In.", "limits": "There is no silicon channel, gate metal or fixed charge, and the layer was put at the interface by hand. The potentials have no explicit long-range electrostatics. PET-MAD's energies favour large dipoles more than r²SCAN's do, so it probably exaggerates differences between layers. The slab's free faces can set its gap. The melt's height is fixed by an assumed volume for each oxide, which the added thickness mostly repeats.", "note": "This is one small glass. Its step scatters from glass to glass by 0.6 to 1.2 V, depending on the layer, so only the mean of many is a prediction. A state's shares are as the DFT code divides it among the atoms, and another division would give other shares.", "zero_of_the_shifts": "The blank only adds HfO₂ to HfO₂, which should shift nothing, yet its vacuum step lies 0.26 ± 0.05 V from that of the stack with no layer, for an unknown cause. So the zero of these shifts is unsure by about that much, and those from the blank were mostly more negative than the measured ones. This layer's mean shift is negative from the blank and positive from the stack with no layer, so the calculation doesn't show which way it moves a threshold.", "threshold_shift_of_all_cells_V": {"mean": -0.153, "standard_error": 0.076, "cells": 126, "mean_from_the_stack_with_no_layer": 0.111}, "r2SCAN": {"vacuum_step_hafnia_less_silica_eV": -1.155, "slab_gap_eV": 4.061, "highest_filled_state_shares": {"O": 0.94, "Si": 0.0, "Hf": 0.05, "B": 0.01, "In": 0.01}, "lowest_empty_state_shares": {"O": 0.43, "Si": 0.0, "Hf": 0.48, "B": 0.04, "In": 0.05}, "threshold_shift_V": 0.148, "largest_force_left_eV_per_angstrom": 0.327, "dopants": {"B": {"effective_coordination_number": 2.95, "oxygen_bond_angstrom": 1.376, "share_of_its_oxygens_on_Si": 0.0, "share_of_its_oxygens_on_Hf": 0.88}, "In": {"effective_coordination_number": 4.45, "oxygen_bond_angstrom": 2.083, "share_of_its_oxygens_on_Si": 0.2, "share_of_its_oxygens_on_Hf": 0.7}}, "Si_O_Si_bridges": 47, "oxygens_on_one_Si": 2, "O_O_bonds": 0}, "structure_from_the_learned_potentials": {"cell_angstrom": [10.5, 10.5, 29.0], "elements": "O Si O Si O O O O O O Si O Si O O O O Si O Si O O O Si O O Si O O O O Si Si Si O O Si O Si O O O O O O O Si Si Si O Si O Si Si O Si O O O O Si O Si Si O O O O O O Si O O Hf O O Hf Hf Hf Hf O Hf O O Hf O Hf Hf Hf Hf O Hf O O O Hf O O Hf Hf O O O O O O O O O O O Hf Hf O O O O O Hf O Hf Hf O Hf Hf O O O Hf O O O O O O O Hf O O O O O O O O B O In O O O B O B B O O O In B O B O O", "tags": "01110011101001001010010001100110000011100011000111010000011110111111101121121222211212222111122112211222212212121121222121121112222112111112121111111111111111111111", "positions_angstrom": [[3.092, 1.121, 7.725], [0.348, 8.698, 11.502], [5.397, 5.966, 9.817], [5.855, 9.197, 10.953], [2.183, 6.984, 5.933], [3.866, 6.94, 7.974], [1.739, 2.199, 9.761], [10.201, 8.219, 10.077], [2.81, 0.792, 11.699], [9.058, 6.115, 8.643], [2.851, 9.906, 10.838], [5.565, 9.463, 7.566], [1.804, 0.98, 8.69], [0.298, 5.79, 10.606], [3.583, 2.873, 5.911], [0.832, 9.074, 6.572], [9.308, 1.45, 10.161], [8.568, 6.41, 7.132], [1.979, 10.103, 9.491], [7.041, 9.083, 8.128], [3.903, 4.361, 8.208], [0.017, 7.548, 12.594], [1.005, 6.893, 8.245], [4.42, 4.039, 6.693], [9.868, 6.897, 6.243], [5.67, 7.819, 11.775], [6.806, 1.442, 12.114], [9.535, 0.22, 5.564], [8.294, 2.97, 8.193], [0.502, 2.089, 12.1], [4.356, 9.546, 10.447], [8.001, 0.454, 6.097], [0.483, 0.132, 6.299], [3.167, 1.306, 6.12], [6.786, 10.088, 5.359], [8.024, 4.979, 6.51], [3.092, 5.019, 11.811], [7.304, 5.904, 11.644], [8.32, 4.693, 11.977], [7.524, 7.674, 7.374], [7.779, 2.079, 5.918], [0.487, 0.898, 7.745], [6.901, 8.958, 9.723], [9.682, 5.11, 12.808], [7.997, 10.326, 7.626], [5.934, 3.531, 6.9], [3.774, 6.914, 6.33], [8.242, 2.639, 9.804], [1.973, 2.152, 11.373], [1.989, 8.751, 11.574], [7.532, 3.424, 6.842], [4.614, 5.424, 12.247], [3.947, 5.738, 9.081], [5.308, 9.598, 5.969], [4.627, 8.132, 5.618], [0.841, 7.464, 6.721], [4.285, 0.281, 5.552], [6.86, 2.165, 10.608], [6.416, 10.382, 11.862], [10.208, 10.108, 11.882], [9.731, 1.128, 11.702], [4.343, 5.45, 5.866], [10.365, 6.745, 9.388], [5.753, 6.253, 11.381], [8.722, 3.971, 10.589], [9.599, 6.954, 15.469], [2.866, 3.407, 11.858], [2.9, 5.603, 10.294], [8.409, 1.37, 12.632], [1.712, 0.873, 5.487], [0.382, 6.018, 12.214], [7.55, 3.756, 12.986], [3.777, 3.044, 21.635], [6.378, 5.308, 16.9], [8.115, 10.016, 17.777], [8.978, 8.29, 23.589], [1.486, 8.489, 18.297], [10.274, 3.039, 23.217], [2.363, 8.292, 22.116], [5.026, 3.04, 23.219], [6.498, 10.04, 21.827], [6.646, 1.393, 18.28], [6.373, 4.086, 15.389], [9.027, 6.539, 21.631], [9.192, 9.965, 19.534], [8.977, 1.292, 23.589], [10.274, 6.539, 23.217], [10.276, 10.039, 23.218], [7.612, 1.29, 22.114], [4.844, 2.805, 14.847], [1.017, 8.032, 16.406], [4.25, 9.902, 19.508], [5.762, 1.954, 13.255], [9.026, 10.039, 21.632], [3.729, 8.293, 23.592], [2.865, 5.594, 16.23], [0.234, 10.241, 18.252], [3.728, 4.796, 23.593], [2.362, 4.793, 22.118], [3.914, 6.259, 19.451], [6.697, 3.672, 18.266], [0.919, 4.79, 23.639], [3.728, 1.293, 23.592], [8.978, 4.791, 23.59], [1.249, 6.542, 21.828], [9.548, 2.198, 17.907], [9.028, 3.04, 21.631], [6.171, 8.289, 23.637], [9.145, 4.613, 16.003], [6.5, 3.039, 21.828], [2.821, 4.365, 19.982], [5.026, 10.039, 23.218], [9.736, 0.572, 16.55], [2.086, 3.281, 16.976], [6.17, 1.29, 23.64], [7.8, 4.818, 20.036], [1.249, 3.04, 21.83], [1.249, 10.042, 21.829], [7.613, 4.79, 22.114], [7.888, 1.022, 19.9], [2.361, 1.291, 22.118], [9.117, 6.377, 19.503], [7.834, 8.359, 19.871], [7.612, 8.29, 22.114], [6.797, 8.382, 18.033], [10.356, 5.098, 18.736], [2.712, 8.353, 20.012], [3.777, 10.041, 21.634], [5.025, 6.539, 23.217], [6.498, 6.539, 21.827], [3.778, 6.543, 21.633], [10.33, 8.018, 19.401], [2.443, 6.6, 18.1], [0.92, 8.29, 23.641], [6.001, 7.38, 16.318], [2.656, 1.829, 20.008], [0.094, 3.707, 17.386], [5.403, 1.791, 16.502], [5.215, 1.206, 19.56], [0.92, 1.289, 23.641], [7.744, 6.493, 17.955], [6.17, 4.789, 23.639], [5.473, 5.01, 19.849], [8.16, 1.436, 15.753], [5.632, 10.028, 17.862], [3.118, 3.045, 20.319], [1.879, 5.64, 12.707], [8.186, 3.121, 14.742], [4.525, 5.379, 17.498], [5.153, 7.958, 19.203], [0.661, 1.861, 15.791], [1.958, 2.272, 16.03], [3.794, 7.102, 15.413], [10.03, 5.696, 15.707], [10.326, 8.142, 15.747], [3.637, 4.323, 14.925], [4.905, 9.183, 15.174], [3.027, 1.684, 15.362], [4.121, 0.117, 16.328], [4.87, 7.906, 15.588], [2.988, 9.925, 17.94], [6.617, 4.446, 19.439], [9.784, 9.347, 15.498], [0.824, 5.299, 15.871]]}, "structure_after_r2SCAN": {"cell_angstrom": [10.5, 10.5, 29.0], "elements": "O Si O Si O O O O O O Si O Si O O O O Si O Si O O O Si O O Si O O O O Si Si Si O O Si O Si O O O O O O O Si Si Si O Si O Si Si O Si O O O O Si O Si Si O O O O O O Si O O Hf O O Hf Hf Hf Hf O Hf O O Hf O Hf Hf Hf Hf O Hf O O O Hf O O Hf Hf O O O O O O O O O O O Hf Hf O O O O O Hf O Hf Hf O Hf Hf O O O Hf O O O O O O O Hf O O O O O O O O B O In O O O B O B B O O O In B O B O O", "tags": "01110011101001001010010001100110000011100011000111010000011110111111101121121222211212222111122112211222212212121121222121121112222112111112121111111111111111111111", "positions_angstrom": [[3.092, 1.121, 7.725], [0.352, 8.643, 11.499], [5.398, 5.916, 9.827], [5.843, 9.094, 10.93], [2.183, 6.984, 5.933], [3.866, 6.94, 7.974], [1.736, 2.19, 9.757], [10.193, 8.188, 10.076], [2.812, 0.755, 11.688], [9.058, 6.115, 8.643], [2.848, 9.865, 10.827], [5.565, 9.463, 7.566], [1.804, 0.98, 8.69], [0.307, 5.748, 10.586], [3.583, 2.873, 5.911], [0.832, 9.074, 6.572], [9.333, 1.403, 10.097], [8.568, 6.41, 7.132], [1.982, 10.097, 9.482], [7.041, 9.083, 8.128], [3.903, 4.361, 8.208], [0.008, 7.49, 12.578], [1.005, 6.893, 8.245], [4.42, 4.039, 6.693], [9.868, 6.897, 6.243], [5.68, 7.734, 11.764], [6.806, 1.32, 12.021], [9.535, 0.22, 5.564], [8.294, 2.97, 8.193], [0.5, 2.042, 12.077], [4.348, 9.478, 10.442], [8.001, 0.454, 6.097], [0.483, 0.132, 6.299], [3.167, 1.306, 6.12], [6.786, 10.088, 5.359], [8.024, 4.979, 6.51], [3.073, 4.988, 11.799], [7.265, 5.763, 11.717], [8.306, 4.574, 12.067], [7.524, 7.674, 7.374], [7.779, 2.079, 5.918], [0.487, 0.898, 7.745], [6.895, 8.891, 9.706], [9.705, 5.027, 12.784], [7.997, 10.326, 7.626], [5.934, 3.531, 6.9], [3.774, 6.914, 6.33], [8.244, 2.591, 9.789], [1.977, 2.119, 11.365], [1.99, 8.703, 11.553], [7.532, 3.424, 6.842], [4.586, 5.367, 12.258], [3.947, 5.738, 9.081], [5.308, 9.598, 5.969], [4.627, 8.132, 5.618], [0.841, 7.464, 6.721], [4.285, 0.281, 5.552], [6.846, 2.063, 10.537], [6.435, 10.265, 11.828], [10.23, 10.064, 11.868], [9.759, 1.073, 11.63], [4.343, 5.45, 5.866], [10.37, 6.72, 9.386], [5.746, 6.162, 11.404], [8.687, 3.882, 10.646], [9.982, 6.23, 15.431], [2.854, 3.38, 11.828], [2.896, 5.606, 10.292], [8.406, 1.303, 12.516], [1.712, 0.873, 5.487], [0.367, 5.959, 12.197], [7.609, 3.648, 13.124], [4.297, 2.313, 21.626], [6.589, 4.703, 17.058], [8.538, 9.309, 17.721], [9.498, 7.559, 23.581], [1.906, 7.893, 18.284], [10.794, 2.308, 23.209], [2.883, 7.561, 22.108], [5.546, 2.309, 23.21], [7.018, 9.309, 21.819], [7.171, 0.796, 18.289], [6.586, 3.525, 15.532], [9.547, 5.808, 21.623], [9.629, 9.256, 19.505], [9.497, 0.561, 23.581], [10.794, 5.808, 23.209], [10.796, 9.308, 23.21], [8.131, 0.559, 22.105], [5.016, 2.346, 14.968], [1.505, 7.113, 16.378], [4.664, 9.396, 19.491], [5.827, 1.785, 13.225], [9.546, 9.307, 21.624], [4.248, 7.562, 23.584], [3.013, 5.183, 16.269], [0.638, 9.611, 18.236], [4.248, 4.065, 23.585], [2.882, 4.062, 22.109], [4.287, 5.672, 19.429], [7.07, 2.962, 18.305], [1.438, 4.059, 23.631], [4.248, 0.562, 23.583], [9.498, 4.06, 23.582], [1.769, 5.811, 21.82], [9.419, 1.492, 17.671], [9.548, 2.309, 21.622], [6.691, 7.558, 23.629], [9.37, 3.908, 15.915], [7.02, 2.308, 21.82], [3.409, 3.628, 19.972], [5.546, 9.308, 23.21], [9.968, -0.159, 16.408], [2.296, 2.582, 17.198], [6.69, 0.558, 23.632], [8.273, 4.08, 20.04], [1.769, 2.309, 21.822], [1.769, 9.311, 21.821], [8.132, 4.059, 22.105], [8.388, 0.311, 19.913], [2.881, 0.56, 22.109], [9.524, 5.699, 19.457], [8.265, 7.659, 19.869], [8.131, 7.559, 22.106], [7.171, 7.732, 18.064], [10.639, 4.344, 18.642], [3.104, 7.706, 19.992], [4.297, 9.31, 21.625], [5.545, 5.808, 23.209], [7.018, 5.808, 21.818], [4.298, 5.812, 21.625], [10.748, 7.323, 19.33], [2.706, 5.951, 18.215], [1.44, 7.559, 23.633], [6.316, 6.741, 16.392], [3.223, 1.06, 19.996], [0.256, 2.93, 17.302], [5.911, 1.166, 16.454], [5.754, 0.596, 19.623], [1.44, 0.558, 23.633], [8.132, 5.848, 17.952], [6.69, 4.058, 23.631], [6.065, 4.659, 19.538], [8.739, 0.695, 15.187], [6.072, 9.442, 17.887], [3.675, 2.305, 20.3], [1.866, 5.593, 12.709], [8.286, 2.518, 14.62], [4.693, 4.784, 17.477], [5.52, 7.385, 19.21], [1.005, 1.121, 15.965], [2.274, 1.587, 16.262], [4.118, 6.564, 15.444], [10.303, 4.931, 15.657], [10.794, 7.332, 15.747], [3.764, 3.795, 15.037], [5.367, 8.56, 15.151], [3.384, 1.09, 15.586], [4.632, -0.494, 16.316], [5.237, 7.303, 15.612], [3.422, 9.285, 17.896], [7.104, 3.824, 19.389], [10.34, 8.575, 15.55], [1.066, 4.462, 15.862]]}, "run_times": ["melt and quench of 2 cells with the learned potential PET-MAD, 64 runs (164 atoms): 2,029 to 5,369 s each on 4 vCPUs (AMD EPYC, Intel Xeon).", "r²SCAN relaxation, 127 runs (164 atoms): 110 to 740 s each on 16 vCPUs (AMD EPYC, Intel Xeon).", "HSE06 single point, 4 runs (164 atoms): 589 to 679 s each on 16 vCPUs (AMD EPYC)."]}